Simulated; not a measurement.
{"formula": "YMnC2", "space_group": "Cmcm", "property": "magnetic ground state among collinear orders", "method": {"name": "r²SCAN", "program": "dft", "known_error": "On metals of V to Ni other than oxides and halides in our tests, it told rightly whether a magnet has a net moment or is an antiferromagnet in 82 of 96, made strong magnets' net moments 14% too large on average, and gave moments to 13 of 22 that have no magnetic order. Its competing phases and elements may have used any of our builds. Put on one zero, their energies agreed within 0.13 meV per atom in nine of ten, but about one magnetic run in fifty ended in another state."}, "notes": ["The moments are spins alone, and a site's is that within a sphere whose radius is about 0.4 of its atom's shortest bond.", "Moments that are too large can reverse the polarisation's sign, as they do in iron.", "In our tests r²SCAN made most magnetic metals' net moments too large, a few by over half. A weak moment can be several times too large, and even a large one may not be real."], "caution": "Some of these results are doubtful; see the notes after them.", "values": {"magnetic_order": "ferromagnetic", "kind_of_order_is_decided_in_this_method": true, "net_moment_μB_per_formula_unit": 1.87, "magnetisation_T": 0.45, "site_moments_μB": {"Y": -0.06, "Mn": 1.95, "C": -0.04}, "spin_polarisation_at_fermi_level_percent": -30, "list_of_orders": [{"order": "parallel spins", "energy_meV_per_magnetic_atom": 0}, {"order": "spins opposed in none of the Mn–Mn pairs at 2.43 Å, none at 4.27 Å and half at 5.15 Å", "energy_meV_per_magnetic_atom": 12.0}, {"order": "spins opposed in none of the Mn–Mn pairs at 2.43 Å, none at 4.27 Å and all at 5.15 Å", "energy_meV_per_magnetic_atom": 19.7}, {"order": "spins opposed in all of the Mn–Mn pairs at 2.43 Å, none at 4.27 Å and all at 5.15 Å", "energy_meV_per_magnetic_atom": 92}]}, "structure": {"cell": {"a": 4.267, "b": 9.374, "c": 4.854}, "sites": [["Y", "4c", 0, 0.3185, 0.25], ["Mn", "4a", 0, 0, 0], ["C", "8g", 0.1652, 0.5842, 0.25]], "relaxed_in": "r²SCAN", "starting_structure": "a calculated one from the Alexandria database"}, "ground_state": {"method": "r²SCAN", "program": "dft", "energy_above_hull_meV_per_atom": 10}, "notes_on_the_results": {"notes": ["By their coarse meshes of k-points, the list's energies can be several meV off.", "The polarisation is averaged over about 0.1 eV, and is negative since it favours the minority spin.", "The crystal lies 10 meV per atom above another structure of this formula, one built by analogy with a form of YNiC₂, in space group Amm2.", "This is the lowest state found from 16 collinear starts. The list's distances and energies, per Mn, are from rougher runs with fewer k-points, on the structure relaxed from parallel spins. With the two compared states relaxed and with the full k-points, the best other state of short period (spins opposed in none of the pairs at 2.43 Å, none at 4.27 Å and all at 5.15 Å) lies 20 meV per Mn higher. An order that turns over less often, as with two layers up and two down, or unevenly, as with one spin in four, lies closer to parallel spins, at +12.2 meV per Mn with the full k-points, but isn't counted as the best other state. The list leaves out further states, from +99 up."]}}